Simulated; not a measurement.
{"formula": "SrCd2As2", "space_group": "P-3m1", "property": "band gap under pressure", "method": {"name": "r²SCAN+rVV10, from cells of slightly less and more volume with the shape and atoms relaxed, at 0 K", "program": "dft", "known_error": "In our tests of r²SCAN on nine mostly stiff crystals without moments, the gap's dE/d ln V was on average 1.0 eV from the measured one and its dE/dP 7 meV per GPa, though a soft crystal's error per GPa can be many times that."}, "caution": "The crystal's structure or ground state is in some doubt; see the notes after the results.", "structure": {"cell": {"a": 4.454, "c": 7.401}, "sites": [["Sr", "1a", 0, 0, 0], ["Cd", "2d", "1/3", "2/3", 0.3682], ["As", "2d", "1/3", "2/3", 0.7499]], "relaxed_in": "r²SCAN+rVV10", "starting_structure": "a calculated one from the Materials Project"}, "values": {"gap_slope_with_pressure_meV_per_GPa": 59.5, "gap_slope_with_log_volume_eV": -3.28, "least_direct_gap_slope_with_log_volume_eV": -3.28, "hydrostatic_bulk_modulus_GPa": 55.1}, "ground_state": {"method": "r²SCAN+rVV10", "program": "dft", "energy_above_hull_meV_per_atom": 0, "band_gap_eV": 0.69, "magnetic_order": "none"}, "notes_on_the_results": {"notes": ["With 2% less and more volume (steps of 0.02 in ln V), and the shape and atoms relaxed, the pressure changes by +1.15 and −1.05 GPa, which is a bulk modulus of 55.1 GPa. Each 1% of volume changes a by 0.30% and c by 0.41%.", "The r²SCAN+rVV10 gap changes by +66 meV when squeezed and by −66 meV when stretched, so dE/d ln V is −3.28 eV and dE/dP is 59.5 meV per GPa.", "The gap stays direct, so the least direct gap has nearly the same slope.", "The remaining notes are on the crystal's structure and ground state.", "At its size, the gap in r²SCAN+rVV10 is typically 20 to 40% too narrow, by our tests, and can be under half the real one."]}, "run_times": {"this_property": ["r²SCAN+rVV10 relaxation in a fixed cell, 4 runs (5 atoms, 375 k-points): from 8 s (1 step) to 12 s (3 steps) on 4 vCPUs, summing to 38 s.", "r²SCAN+rVV10 relaxation in a fixed cell (5 atoms, 375 k-points, 1 step): 11 s on 16 vCPUs (Intel Xeon).", "r²SCAN+rVV10 single point with band energies, 3 runs (5 atoms, 240 k-points, bands at 46 k-points): 9 to 10 s each on 4 vCPUs (AMD EPYC), summing to 29 s.", "Together these used 7.4 vCPU-minutes."]}}